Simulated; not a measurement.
{"formula": "BaSr4Ca", "space_group": "P4/mmm", "property": "Bader charges", "method": {"name": "r²SCAN, with Bader's analysis of the density", "program": "our DFT code", "known_error": "In our tests on over 100 crystals, our DFT code's and VASP's mean charges of an element differed by 0.01 e in the median, and by about 0.3 e at most, in perchlorates, where our DFT code's match a calculation with all the electrons."}, "notes": ["Sites are numbered by element in the order of the structure's list, and are given only where an element's atoms differ by 0.05 e or more.", "A Bader charge is not an oxidation state: in a salt it's usually smaller, and in an alloy it also counts how the atoms share the space.", "Our own script averages the atoms' charges, and gives any maximum of the density on a bond between two like atoms of a non-metal or metalloid to those atoms.", "Electrons between the atoms, as in an electride, count as an atom's unless the density has a maximum there."], "caution": "The crystal's structure or ground state is in some doubt; see the notes after the results.", "values": {"mean_charges_e": {"Ba": 0.4, "Sr": 0.2, "Ca": -1.21}, "charges_of_unlike_sites_e": {"Sr1": 0.62, "Sr2": -0.21}, "mean_basin_volumes_Å3": {"Ba": 52.3, "Sr": 51.0, "Ca": 74.8}}, "structure": {"cell": {"a": 4.862, "c": 14.005}, "sites": [["Ba", "1a", 0, 0, 0], ["Sr", "2g", 0, 0, 0.347], ["Sr", "2h", 0.5, 0.5, 0.1797], ["Ca", "1d", 0.5, 0.5, 0.5]], "relaxed_in": "r²SCAN", "starting_structure": "a calculated one from the Alexandria database"}, "ground_state": {"method": "r²SCAN", "program": "our DFT code", "energy_above_hull_meV_per_atom": 31, "magnetic_order": "none", "kind_of_order_is_decided_in_this_method": false}, "notes_on_the_results": {"notes": ["The remaining notes are on the crystal's structure and ground state.", "A rougher run with a net moment of 1 μB held in the primitive cell lay 17.4 meV per atom lower, so a state with moments probably lies lower."]}, "run_times": {"this_property": ["Our DFT code, r²SCAN single point with Bader charges (6 atoms, 256 k-points): 21 s on 4 vCPUs (AMD EPYC)."]}}